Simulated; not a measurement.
{"series": "Ir(cyclo[CCH2CH2CHCHCH2CH2CH])(MeCp)* (MeCp is methylcyclopentadienyl, C6H7), on the clean faces of conductors", "what_changes": "the face", "about": "These values are gathered from the members' own records, and the series may have further members that aren't given here. A pair of members is compared in the methods that have both. The methods disagree on it if two put it in opposite orders, each by more than any stated margin, and it's otherwise too close to tell if one is within that margin. Signs are counted likewise. A percentage is null where the mean size is within the margin. Agreement between methods doesn't show that they're right.", "quantities": [{"quantity": "the energy of Ir(solid) + 14 CH4(g) → Ir(cyclo[CCH2CH2CHCHCH2CH2CH])(MeCp)* + 19 H2(g), in eV", "methods_and_checks": ["Plane-wave PAW DFT. rev-vdW-DF2 made the structures and vibrations, from starts that learned potentials proposed, and r²SCAN+rVV10, optB88-vdW and RPBE are single points on those structures. optB88-vdW is close kin to rev-vdW-DF2, so their agreement shows little, and RPBE has no dispersion, so it binds large fragments too weakly. A star marks what is adsorbed. Each fragment is alone in its cell on a clean face, where a film that grows is crowded and rough. Energies are electronic, with no zero-point energy unless they say so. Against 9 binding energies of H, O and small molecules on Ru, Rh and Ir, derived from measurements, the mean absolute error was 0.33 eV (29% of the mean size) in rev-vdW-DF2, 0.49 (43%) in r²SCAN+rVV10, 0.33 (29%) in optB88-vdW and 0.29 (25%) in RPBE. In rev-vdW-DF2, all of them were too strong. RPBE's error is mostly that of NH₃ and two alkanes, which it binds too weakly or not at all. In rev-vdW-DF2, 7 differences between them of over 0.2 eV (0.61 on average) were 25% off, and 100% had the right sign. So rev-vdW-DF2 missed our pass mark (0.2 eV and 25%, with differences under 50% off and 85% right in sign). Trends between faces are barely tested. No measured case had a halogen, a precursor or a large ligand, or was on Mo or a compound. In all 26 whole reactions that were checked against tabulated enthalpies (of metal halides, carbonyls and RuO₄), all four methods put the way from the gaseous precursor to the film too far uphill, by a mean 1.6 to 1.9 eV a molecule (47% to 57% of the mean size). Their spread doesn't show this error, and how it's shared among the steps is unknown."], "members": [{"member": "Ir(100)", "note": "It has a ring that lies on the slab, and holds its Ir by only one carbon, so it's well on the way to splitting.", "rev-vdW-DF2": 10.27, "r²SCAN+rVV10": 11.41, "optB88-vdW": 10.43, "RPBE": 15.46}, {"member": "Ir(111)", "note": "It has a ring that lies on the slab, and holds its Ir by only one carbon, so it's well on the way to splitting.", "rev-vdW-DF2": 11.35, "r²SCAN+rVV10": 12.56, "optB88-vdW": 11.4, "RPBE": 16.49}, {"member": "Ir(211)", "note": "It has a ring that lies on the slab, and holds its Ir by only one carbon, so it's well on the way to splitting. In DFT 1 of its 5 starts didn't stay whole, and the lowest of those became Ir(cyclo[CCH2CH2CHCHCH2CH2CH])* + (MeCp)*, so this minimum may be a high and short-lived one, whose energy is no guide to how strongly the face binds it.", "rev-vdW-DF2": 9.74, "r²SCAN+rVV10": 10.74, "optB88-vdW": 9.93, "RPBE": 14.93}], "agreement": {"margin": 0.05, "all methods but RPBE": {"on_each_member's_sign": {"agree": 3, "disagree": 0}, "on_each_pair's_order": {"agree": 3, "disagree": 0}}, "all methods": {"on_each_member's_sign": {"agree": 3, "disagree": 0}, "on_each_pair's_order": {"agree": 3, "disagree": 0}}, "r²SCAN+rVV10 against rev-vdW-DF2": {"on_each_member's_sign": {"agree": 3, "disagree": 0}, "on_each_pair's_order": {"agree": 3, "disagree": 0}, "mean_difference": 1.12, "mean_absolute_difference_as_percent_of_the_mean_size": 10.7, "mean_absolute_difference_in_changes_between_members_as_percent_of_their_mean_size": 13.0}, "optB88-vdW against rev-vdW-DF2": {"on_each_member's_sign": {"agree": 3, "disagree": 0}, "on_each_pair's_order": {"agree": 3, "disagree": 0}, "mean_difference": 0.133, "mean_absolute_difference_as_percent_of_the_mean_size": 1.3, "mean_absolute_difference_in_changes_between_members_as_percent_of_their_mean_size": 8.7}, "RPBE against rev-vdW-DF2": {"on_each_member's_sign": {"agree": 3, "disagree": 0}, "on_each_pair's_order": {"agree": 3, "disagree": 0}, "mean_difference": 5.17, "mean_absolute_difference_as_percent_of_the_mean_size": 49.5, "mean_absolute_difference_in_changes_between_members_as_percent_of_their_mean_size": 3.1}}}]}